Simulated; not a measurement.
{"formula": "Fe3Sn2", "space_group": "R-3m", "property": "sound speeds, the Debye temperature, and rough estimates of the thermal conductivity", "method": {"name": "Christoffel's equation for sound, starting from the crystal as relaxed in r²SCAN+D3", "program": "dft", "run_in": "r²SCAN+D3", "by_quantity": ["Debye temperature, longitudinal speed of sound, transverse speed of sound: r²SCAN+D3, from the elastic constants"], "in_general": "The elastic constants, from strained cells in the ground state's own method, give the speeds and the Debye temperature. Cahill's model gives the conductivity of a glass, and Slack's formula a rough one for the crystal, with no scattering calculated and the anharmonicity guessed from Poisson's ratio. In our test on 51 measured crystals, with r²SCAN's elastic constants, Slack's was typically off by a factor of 2.6, either way. The ground state's own program gives the stresses. Our own scripts fit the elastic constants to them, and apply the published formulas."}, "caution": "Some of these results are doubtful; see the notes after them.", "structure": {"cell": {"a": 5.31, "c": 19.736}, "sites": [["Fe", "18h", 0.1603, 0.8397, 0.4476], ["Sn", "6c", 0, 0, 0.1026], ["Sn", "6c", 0, 0, 0.3303]], "relaxed_in": "r²SCAN+D3", "starting_structure": "a calculated one from the Materials Project"}, "values": {"longitudinal_sound_speed_of_a_polycrystal_in_km/s": 4.33, "shear_sound_speed_of_a_polycrystal_in_km/s": 2.44, "Debye_mean_of_the_sound_speeds_in_km/s": 2.68, "highest_sound_speed_in_any_direction_in_km/s": 4.92, "lowest_sound_speed_in_any_direction_in_km/s": 1.99, "acoustic_impedance_of_a_polycrystal_in_MRayl": 36.2, "Debye_temperature_from_the_elastic_constants_in_K": 316, "least_lattice_thermal_conductivity_at_300_K_by_Cahill's_model_in_W/(m_K)": 0.75, "lattice_thermal_conductivity_at_300_K_by_Slack's_formula_in_W/(m_K)": null}, "notes_on_the_results": {"notes": ["Sound, from the elastic constants by the DFT code's r²SCAN+D3: in a polycrystal 4.33 km/s lengthwise and 2.44 in shear, from a bulk modulus of 90.4 GPa, a shear modulus of 49.7 GPa and a density of 8.37 g/cm³. Its acoustic impedance is 36.2 MRayl.", "The three waves' speeds in km/s are 4.78, 2.91 and 1.99 along a; 3.79, 2.47 and 2.47 along c. Over all directions they range from 1.99 to 4.92.", "Debye temperature: 316 K, from a mean speed of 2.68 km/s, which is over the single crystal's directions and weights the slowest waves most.", "Cahill's model gives 0.75 W/(m K) at 300 K for the conductivity that its lattice would have as a glass, which is roughly the least that it could have.", "In r²SCAN+D3 it is a metal, whose electrons carry and scatter heat, so Slack's estimate is left out.", "A strain moves atoms by up to 0.08 Å, so a constant may depend on the strain's size."]}, "run_times": {"this_calculation": ["r²SCAN+D3 relaxation in a fixed cell for the elastic constants, 5 runs (10 atoms, 13×13×13 k-mesh, spin-polarised): from 2.8 min to 14 min (both of those: 5 steps) on 16 vCPUs (AMD EPYC), summing to 43 min.", "r²SCAN+D3 single point for the elastic constants (10 atoms, 13×13×13 k-mesh, spin-polarised): 64 s on 16 vCPUs (AMD EPYC).", "Together these used 12 vCPU-hours."]}}